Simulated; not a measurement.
{"formula": "PbGe2O6", "space_group": "P-31m", "property": "relaxed structure and formation energy", "method": {"name": "r²SCAN", "program": "dft", "known_error": "On oxides and halides in our tests, it missed measured formation enthalpies by 0.07 eV per atom and volumes by 1% on average. Its competing phases and elements may have used any of our builds. Put on one zero, their energies agreed within 0.13 meV per atom in nine of ten, but about one magnetic run in fifty ended in another state."}, "notes": ["A learned potential took the relaxation's first steps, and DFT finished it. No distortion of lower symmetry was looked for, except any that an order of spins or orbitals brings, so the crystal may be unstable against one.", "The values with spin–orbit coupling rest on a further run, with no atom moved. All the others leave it out. In our tests on four compounds of Pb, formation energies lay 0.12 eV per atom below measured enthalpies on average without the coupling, and 0.03 below with it.", "The hull is built from a list of measured and predicted phases of these elements, in the same method. Most of those were relaxed by a learned potential and then loosely by DFT, which in a few left the potential's cell as it was.", "Without spin–orbit coupling, which lowers free atoms of Tl, Pb, Bi and Po, the cohesive energy is too high.", "The formation energy is relative to fcc Pb, diamond Ge and O₂ molecules.", "Our list of phases has no other structure of this formula, so none was compared."], "caution": "Some of these results are doubtful; see the notes after them.", "structure": {"cell": {"a": 4.949, "c": 4.579}, "sites": [["Pb", "1a", 0, 0, 0], ["Ge", "2d", "1/3", "2/3", 0.5], ["O", "6k", 0.3644, 0, 0.2757]], "relaxed_in": "r²SCAN", "before_relaxation": {"source": "a calculated one, made by putting other elements into a structure from the Materials Project or the Crystallography Open Database and relaxing it with the learned potential PET-OMat", "space_group": "P-31m", "cell": {"a": 5.033, "c": 4.654}, "sites": [["Pb", "1a", 0, 0, 0], ["Ge", "2d", "1/3", "2/3", 0.5], ["O", "6k", 0.3662, 0, 0.2756]]}}, "values": {"formation_energy_eV_per_atom": -1.539, "energy_above_hull_meV_per_atom": 5, "cohesive_energy_eV_per_atom": 4.61, "band_gap_eV": 0.6, "gap_is_direct": false, "least_direct_gap_eV": 0.72, "density_g_per_cm3": 7.67, "volume_Å3_per_atom": 10.79, "magnetic_order": "none", "formation_energy_with_spin_orbit_eV_per_atom": -1.508, "band_gap_with_spin_orbit_eV": 0.63, "least_direct_gap_with_spin_orbit_eV": 0.75, "dimensions_of_bonding": 3, "is_polar": false, "nearest_neighbours_Å": {"Ge–O": 1.88, "Pb–O": 2.2}, "neighbours": {"Pb": "6 O at 2.20 Å [PbO₆ octahedron]", "Ge": "6 O at 1.88 Å [GeO₆ octahedron, angles 81 to 93°]", "O": "2 Ge at 1.88 Å (99° apart) and 1 Pb at 2.20 Å"}, "shortest_distances_of_other_pairs_Å": {"Ge–Ge": 2.86, "Pb–Ge": 3.66}, "lowest_mixture_of_other_formulas": [{"formula": "PbGeO4", "space_group": "Pbcn", "share_of_atoms": 0.667, "formation_energy_eV_per_atom": -1.407, "structure_is_by_analogy": true}, {"formula": "GeO2", "space_group": "P4_2/mnm", "share_of_atoms": 0.333, "formation_energy_eV_per_atom": -1.818, "structure_is_from": "the Materials Project"}], "energy_above_that_mixture_meV_per_atom": 5}, "notes_on_the_results": {"notes": ["With a gap as narrow as this crystal's, r²SCAN can put the wrong valley lowest, as it does in Ge.", "Through its 6 O, Pb shares corners with 12 Ge. Through its 6 O, Ge shares edges with 3 Ge, and corners with 6 Pb.", "The relaxed crystal is itself among the listed phases, one from Alexandria.", "No moments survive from a start with parallel spins.", "The band gap is indirect, from M to Γ. The least direct gap lies at Γ.", "Spin–orbit coupling changes the gap by at most a third, and on average narrows the direct gaps by under a third of the least one, so the bands are taken not to be inverted by it.", "At its size, the gap in r²SCAN is typically 20 to 40% too narrow, by our tests, and can be under half the real one."]}, "run_times": {"relaxation_and_ground_state": ["The learned potential PET-MAD, first guess at the structure, which DFT may not use (9 atoms): 12 s on 4 vCPUs (Intel Xeon).", "r²SCAN single point, 3 runs (9 atoms): from 4 s (5×5×5 k-mesh, spin-polarised) to 6 s (8×8×8 k-mesh) on 4 vCPUs (Intel Xeon), summing to 14 s.", "r²SCAN relaxation (9 atoms, 252 k-points, 5 steps): 6 s on 4 vCPUs (Intel Xeon 6975P-C).", "r²SCAN single point with band energies (9 atoms, 7×7×7 k-mesh, bands at 138 k-points): 7 s on 16 vCPUs (AMD EPYC).", "r²SCAN single point with band energies (9 atoms, 7×7×7 k-mesh, bands at 9 k-points): 4 s on 4 vCPUs (Intel Xeon 6975P-C).", "r²SCAN+SOC single point with band energies (9 atoms, 150 k-points, bands at 8 k-points): 9 s on 4 vCPUs (Intel Xeon 6975P-C).", "r²SCAN+SOC single point with band energies (9 atoms, 150 k-points, with a search for the band edges over many further k-points): 7 s on 16 vCPUs (AMD EPYC).", "Together these used 6.7 vCPU-minutes."]}}